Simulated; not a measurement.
{"formula": "K5O2Cl", "space_group": "I4/mcm", "property": "effective masses", "method": {"name": "r²SCAN without spin–orbit coupling or phonons, as the bare bands' conductivity masses, averaged over each edge's carriers at 300 K", "program": "The DFT code and BoltzTraP2 26.3.1", "known_error": "We have no test on bands as narrow as its holes', whose masses depend strongly on the functional, and whose real carriers often hop as small polarons, while in our tests the electrons' masses of 12 semiconductors were 8% off HSE06's."}, "notes": ["A carrier's mass is the harmonic mean over directions.", "The distance to the next band is the least at one k-point, among the states within 0.1 eV of the edge.", "Values are capped at 50 mₑ. A heavier mass is only rough, and the interpolation's noise can make it far too light.", "The remaining notes are on the crystal's structure and ground state.", "The gap in r²SCAN is typically 20 to 30% too narrow, by our tests."], "values": {"electron_mass_mₑ": 0.51, "electron_masses_by_direction_mₑ": {"in the ab plane": 0.51, "along c": 0.5}, "electron_density_of_states_mass_mₑ": 0.49, "effective_density_of_conduction_states_at_300_K_per_cm3": 8.6e+18, "conduction_bottom_at": "Γ", "distance_to_the_next_conduction_band_eV": 1.13, "hole_mass_mₑ": 11, "hole_masses_by_direction_mₑ": {"in the ab plane": 7.3, "along c": "over 50"}, "hole_density_of_states_mass_mₑ": 17, "effective_density_of_valence_states_at_300_K_per_cm3": 1.8e+21, "valence_top_at": "Γ", "distance_to_the_next_valence_band_eV": 0.0}, "structure": {"cell": {"a": 7.518, "c": 13.448}, "sites": [["K", "4c", 0, 0, 0], ["K", "16l", 0.1444, 0.6444, 0.1125], ["O", "8h", 0.337, 0.837, 0], ["Cl", "4a", 0, 0, 0.25]], "relaxed_in": "r²SCAN", "starting_structure": "a calculated one from the Open Quantum Materials Database"}, "ground_state": {"method": "r²SCAN", "program": "dft", "energy_above_hull_meV_per_atom": 35, "magnetic_order": "none"}, "notes_on_the_results": {"notes": ["Holes, whose edge lies at Γ: 7.30 mₑ in the ab plane and 130 along c, with a harmonic mean of 10.6. Their density-of-states mass, with all bands and valleys, is 17.4 mₑ. Two bands meet at the edge, to within 5 meV."]}, "run_times": {"this_property": ["r²SCAN single point with band energies, 2 runs (16 atoms, 3×3×3 k-mesh): 10 s (bands at 1 k-point) and 15 s (bands at 20 k-points) on 4 vCPUs (Intel Xeon).", "r²SCAN single point with band energies, 4 runs (16 atoms, 3×3×3 k-mesh): from 13 s (bands at 113 k-points) to 43 s (bands at 320 k-points) on 16 vCPUs (Intel Xeon), summing to 90 s.", "BoltzTraP2, band interpolation and Boltzmann transport (16 atoms, 9 bands, 148 irreducible k-points): 6 s on 4 vCPUs (AMD EPYC).", "Together these used 26 vCPU-minutes."]}}